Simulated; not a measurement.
{"series": "Impurities in place of O in the middle of the oxide, in a stack of orthorhombic Hf₀.₅Zr₀.₅O₂ between W(001) electrodes with 6.0 more O per nm², by the element", "what_changes": "the element", "about": "These values are gathered from the members' own records, and the series may have further members that aren't given here. A pair of members is compared in the methods that have both. The methods disagree on it if two put it in opposite orders, each by more than any stated margin, and it's otherwise too close to tell if one is within that margin. Signs are counted likewise. A percentage is null where the mean size is within the margin. Agreement between methods doesn't show that they're right.", "quantities": [{"quantity": "the formation energy at the electrode's Fermi level, with atoms from their elements, in eV", "methods_and_checks": ["Plane-wave PAW DFT, with waves that fade out about a cutoff of 510 eV and end at 561, a shifted 2×2×1 k-mesh and 0.2 eV of Gaussian smearing, extrapolated to none. The meta-GGA r²SCAN relaxed all the atoms, and so did the screened hybrid HSE06 for a defect that was put over 3.5 Å into the oxide. The other values, with the meta-GGA LAK's and the GGA PBEsol's, are single points on r²SCAN's structures. Each functional's last run had a search for lower electronic states, and a free spin unless a note says otherwise. A hybrid gives the oxide the widest gap of these, and is the least suited to the metal. Against 10 measured barriers for electrons, in stacks with stoichiometric interfaces, HSE06 was 1.34 eV off on average (42% of their size), mostly too low. That failed our check, as it did no better between like cases than predicting no change. Against 8 measured barriers for electrons, in stacks with oxidised interfaces, HSE06 was 0.80 eV off on average (25% of their size), mostly too low. That failed our check, as it did no better between like cases than predicting no change. A defect's shift of the barrier had the measured sign in 9 of 9 cases in HSE06, as a median over sites, though 7 of those medians were under 0.1 eV. No formation energy or size of a shift was checked. The cell is neutral, so any charge on the defect comes from the electrodes, whose Fermi level sets it. Every value is for this cell's 7.5 × 10¹³ defects per cm², with no correction to a lone defect. Inside the oxide that density favours smaller charges, lowers a positive defect's levels and raises a negative one's. No value has vibrations or temperature. The site lies 8.9 Å from the electrode's outer plane at interface 2, in the orthorhombic Hf₀.₅Zr₀.₅O₂, where O174 had two Hf and one Zr."], "members": [{"member": "F", "note": "Its charge state is +1 in HSE06, LAK and r²SCAN.", "HSE06": -0.15, "LAK": -0.17, "r²SCAN": -0.12}, {"member": "N", "note": "Its charge state is −1 in HSE06, LAK and r²SCAN.", "HSE06": 3.81, "LAK": 3.86, "r²SCAN": 3.79}], "agreement": {"margin": 0.05, "all methods": {"on_each_member's_sign": {"agree": 2, "disagree": 0}, "on_each_pair's_order": {"agree": 1, "disagree": 0}}, "LAK against HSE06": {"on_each_member's_sign": {"agree": 2, "disagree": 0}, "on_each_pair's_order": {"agree": 1, "disagree": 0}, "mean_difference": 0.015, "mean_absolute_difference_as_percent_of_the_mean_size": 1.8, "mean_absolute_difference_in_changes_between_members_as_percent_of_their_mean_size": 1.8}, "r²SCAN against HSE06": {"on_each_member's_sign": {"agree": 2, "disagree": 0}, "on_each_pair's_order": {"agree": 1, "disagree": 0}, "mean_difference": 0.005, "mean_absolute_difference_as_percent_of_the_mean_size": 1.3, "mean_absolute_difference_in_changes_between_members_as_percent_of_their_mean_size": 1.3}}}]}